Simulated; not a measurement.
{"formula": "AlAs", "space_group": "F-43m", "property": "relaxed structure and ground state", "method": {"name": "r²SCAN+D3", "program": "dft", "in_general": "The crystal is relaxed with density functional theory in a plane-wave PAW code, using r²SCAN+D3, with spin. That is r²SCAN, a meta-GGA functional, with the D3(BJ) correction for dispersion forces. DFT starts from a learned potential's guess (PET-MAD or PET-OMat) where that lies near the starting structure, and from the starting structure too where the guess goes far. A few collinear magnetic orders are tried wherever a moment survives, and the relaxation keeps the starting symmetry unless such an order lowers it. All this is at 0 K, for perfectly ordered crystals, without zero-point energy, spin–orbit coupling or a Hubbard U. D3 adds an attraction between pairs of atoms, whose strength goes by their elements and their numbers of neighbours. It is used with Becke–Johnson damping and without its three-body term. D4 has one, but its pair terms differ too, since they depend on charges and have other fitted numbers. In the binding between layers, chains or molecules, that difference outweighed the triples in about half of 38 crystals that we compared. For some elements the pairs' strength can change abruptly with the number of neighbours, which put steps of up to 75 meV per atom in the energies of their measured crystals as we scaled the cells. Such steps turned up with Cr, Mn, Fe, Co, Ni, Ge, Mo, Tc, Ru, Pd, In, Sn, W, Re, Tl and Pb, though seldom with some of them."}, "values": {"volume_Å3_per_atom": 22.58, "density_g_per_cm3": 3.75, "formation_energy_eV_per_atom": -0.604, "band_gap_eV": 1.79, "least_direct_gap_eV": 2.75, "magnetic_order": "none"}, "structure": {"cell": {"a": 5.653}, "sites": [["Al", "4a", 0, 0, 0], ["As", "4c", 0.25, 0.25, 0.25]], "relaxed_in": "r²SCAN+D3", "starting_structure": "a measured one from the Crystallography Open Database", "before_relaxation": {"space_group": "F-43m", "cell": {"a": 5.661}, "sites": [["Al", "4a", 0, 0, 0], ["As", "4c", 0.25, 0.25, 0.25]]}}, "measured": ["Measured at an unlisted temperature: a = 5.661 Å (Leszczynski et al., Crystal Research and Technology 27, 97, 1992; COD 1540257). The relaxed volume is 0.4% smaller."], "notes_on_the_results": {"notes": ["Relaxed AlAs: space group F-43m, 2 atoms in the primitive cell, 22.58 Å³ per atom, 3.75 g/cm³", "Neighbours: Al has 4 As at 2.45 Å [AlAs₄ tetrahedron]. As has 4 Al at 2.45 Å. The shortest Al–Al distance is 4.00 Å.", "Formation energy: −0.604 eV per atom, from fcc Al (space group Fm-3m) and grey As (space group R-3m).", "Magnetism: no moments survive from a start with parallel spins.", "Band gap (r²SCAN+D3): 1.79 eV, indirect, from Γ to X. The least direct gap is 2.75 eV, at Γ."]}, "run_times": {"this_calculation": ["r²SCAN+D3 single point, 2 runs (2 atoms): 1 s (1,024 k-points) and 2 s (6×6×6 k-mesh, spin-polarised) on 4 vCPUs (Intel Xeon).", "r²SCAN+D3 relaxation (2 atoms, 6×6×6 k-mesh, 4 steps): 2 s on 4 vCPUs (Intel Xeon).", "r²SCAN+D3 single point with band energies, 4 runs (2 atoms, 6×6×6 k-mesh): from 1 s (bands at 11 k-points) to 2 s (bands at 18 k-points) on 4 vCPUs (Intel Xeon), summing to 6 s.", "s-dftd3, D3 dispersion energies at several volumes (2 atoms): 1 s on 4 vCPUs (AMD EPYC).", "Together these used 48 vCPU-seconds."]}}